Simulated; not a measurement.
{"formula": "ZnAlON", "space_group": "Pmc2_1", "property": "spontaneous polarisation and its reversal", "method": {"name": "r²SCAN, by the Berry phase along a path from a relaxed non-polar structure, at 0 K", "program": "The DFT code, with our own scripts for that structure, the path, the branch and the barrier", "known_error": "In our tests on 22 ferroelectric phases, the polarisation at 0 K was typically 28% from the one measured at finite temperature and usually too high, by half or more in all five with barriers under 5 meV per atom. At worst it was 6.6 times the measured one in SrBi₂Ta₂O₉ and 3.5 times in Sn₂P₂S₆, or 1.9 and 2.3 times other published values, which we took up only after seeing those misses. No measurement tests the barrier or the field."}, "notes": ["The polarisation is the change from the reference, a non-polar structure halfway to the reversed crystal, on the one branch that the Berry phase follows over 7 points of a path from there to the crystal, which are interpolated and not relaxed. It is the charge that this route carries, and one that moves other atoms, or turns whole molecules, can give another size or the opposite sign.", "The reference was relaxed with its symmetry held, and is given with its own axes, origin and order of sites.", "The shifts of the crystal's sites run from the reference to the crystal, and are measured from the mean of the O atoms.", "The ideal field comes from the path's steepest slope of the energy against the polarisation, with the whole crystal turning over at once. Real crystals switch at far lower fields, by moving the walls between domains, if they don't break down first.", "The remaining notes are on the crystal's structure and ground state.", "The gap of an oxide of Zn, Cd, In or tetravalent Sn in r²SCAN is often half the real one."], "caution": "Some of these results are doubtful; see the notes after them.", "structure": {"cell": {"a": 3.146, "b": 5.514, "c": 5.085}, "sites": [["Zn", "2a", 0, 0.1505, 0], ["Al", "2b", 0.5, 0.3352, 0.4871], ["O", "2b", 0.5, 0.3609, 0.8455], ["N", "2a", 0, 0.1899, 0.3849]], "relaxed_in": "r²SCAN", "starting_structure": "a calculated one from the Open Quantum Materials Database"}, "values": {"spontaneous_polarisation_μC_per_cm2": 116, "switching_barrier_upper_bound_meV_per_atom": 149, "polar_well_depth_upper_bound_meV_per_atom": 142, "ideal_switching_field_upper_bound_MV_per_cm": 52.8, "its_components_along_the_axes_μC_per_cm2": {"c": 116}, "quanta_between_branches_μC_per_cm2": {"c": 92.4}, "shifts_along_the_polarisation_Å": {"Zn": 0.79, "Al": 0.72, "O": 0.0, "N": 0.2}, "reference_band_gap_eV": 1.97, "reference_energy_above_the_crystal_meV_per_atom": 142, "reference_structure": {"space_group": "Pmma", "cell": {"a": 4.076, "b": 3.304, "c": 6.216}, "sites": [["Zn", "2e", 0.25, 0, 0.145], ["Al", "2f", 0.25, 0.5, 0.6621], ["O", "2f", 0.25, 0.5, 0.3697], ["N", "2e", 0.25, 0, 0.8072]]}}, "ground_state": {"method": "r²SCAN", "program": "dft", "energy_above_hull_meV_per_atom": 0, "magnetic_order": "none"}, "notes_on_the_results": {"notes": ["The path has a hump, 69% of the way from the crystal to the reference. It may be far smaller or absent on a better path, and another route could be easier. Without the hump, the barrier would be the reference's own height.", "The path has a gap at every point that was calculated."]}, "run_times": {"this_property": ["r²SCAN relaxation, 2 runs (8 atoms, 108 k-points): 4 s (2 steps) and 94 s (20 steps) on 4 vCPUs.", "r²SCAN single point (8 atoms, 450 k-points): 4 s on 4 vCPUs (AMD EPYC).", "r²SCAN single point with band energies, 2 runs (8 atoms, 108 k-points): 2 s (bands at 15 k-points) and 5 s (bands at 150 k-points) on 4 vCPUs (AMD EPYC).", "r²SCAN single point with Berry-phase polarisation, 7 runs (8 atoms, 528 k-points): 10 to 18 s each on 4 vCPUs (AMD EPYC), summing to 1.8 min.", "Together these used 14 vCPU-minutes."]}}